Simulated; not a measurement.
{"film": "amorphous In–Ga–Zn oxide (In:Ga:Zn = 3:1:2)", "defect": "one added H", "series": "Added H atoms in amorphous In–Ga–Zn oxide (In:Ga:Zn = 3:1:2), from site to site", "method": "Plane-wave PAW DFT in our DFT code, at the one k-point (¼, ¼, ¼) and at the film's own fixed lattice. r²SCAN found the structures, with the middle of a smooth cutoff at 330 eV in the searches and then at 540 eV. HSE06, DD-PBE0 and HISS are single points at those structures, at 510 eV. DD-PBE0 has 1/ε∞ = 0.26 of exact exchange, by the film's calculated ε∞, and HISS is a double range-separated hybrid. An even number of electrons was relaxed without spin, and then tested for a lower magnetic state in r²SCAN, but in the hybrids only at saddles with a narrow gap. \"HSE06, relaxed\" is no single point, but has each structure converged again in HSE06. At each charge DFT relaxed starting structures about the site, and for a full shell that stayed there a learned potential proposed more. The lowest form at the site was taken, which needn't be the lowest in the cell. Where hops were searched, it then settled, step by step, into any lower minimum that it reaches with its electrons kept, either over less than 0.2 eV or, if that minimum is no hop away, by a way no higher than its lowest hop. Values are for the settled form unless they say otherwise. H was searched throughout one sphere, of radius 3.5 Å about an O, so its forms lie at different places. At +1 it's a hydroxyl. At −1 it was searched as H⁻ on metal, and separately as a hydroxyl beside two electrons that metals trap within 4.2 Å of the H, and a level takes the lower of those in each method unless it says otherwise. That second search mostly began by drawing two metals together as the O between them made way. It had no learned potential, hops or settling, so how fast its form arises is unknown, and charge 0 wasn't started from it. A hop moves an O or H by over 1.5 Å to another site, or changes what an H is bonded to. It keeps any trapped electrons at every minimum and saddle on its way, and in r²SCAN has a barrier back of at least 0.15 eV. Its barrier is r²SCAN's highest saddle over the start, with no zero-point energy or correction for images. Where it has several, those within 0.1 eV of that one were tested too, and some lower ones, as where its prefactor is large. Its rate adds the waiting time over any of them that lengthens the wait by a quarter or more in some method. An untested one may still be the slowest. A rate is along that one way, and counts no time in any minimum but the start. A hop's end may fall further. A single hop may be undone, so these aren't the activation energies of diffusion. Climbing-image nudged elastic bands (NEBs) ran towards the likeliest neighbouring minima. A saddle was sought at each hump, and any that converged was relaxed down both sides, until saddles, or NEBs with no hump, joined the two ends, or a few rounds had run. The lowest hops found are given, with each sort of end in turn. Rates are from harmonic transition-state theory with quantum modes and no thermal expansion, times Skodje and Truhlar's tunnelling factor for a parabolic barrier. A prefactor is one saddle's rate divided by exp(−barrier/kT), so it includes the zero-point energy, which the barrier leaves out. Every method's rate has r²SCAN's prefactor, in which any other mode within 15 cm⁻¹ of zero counts as 15. The modes are the whole cell's, at the lower cutoff. Structures and charges are r²SCAN's. In, Ga and Zn count as bonded to O within 2.65, 2.35 and 2.5 Å, and to H within 2.45, 2.2 and 2.25. A bond to O is broken or made if it passes that by 0.15 Å on both sides. Coordinates are in Å from the O, the vacant site, the H or the middle of two H.", "film's_making": "The film is modelled by 7 cubic, periodic and stoichiometric cells of 168 atoms, with no surface and no hydrogen of their own. A learned potential cooled each from a melt, at 10 K/ps from 1,900 to 700 K, at no pressure. 1 more of this film's cells was dropped for beginning to crystallise. r²SCAN relaxed the cells to zero pressure, though a cube keeps a shear stress of about 1 GPa, and aged them: it put a vacancy (neutral, and +2) or a proton at each O, or a hydride beside each metal atom, relaxed, undid that and relaxed again, and kept any form that was over 0.04 eV lower with no O–O or metal–metal bond. A wider search can still find lower ones. A sputtered or ALD film isn't made so, and its structure may differ.", "known_errors": "At 34 sites r²SCAN's search was repeated with twice the effort and another seed. Of their 50 lowest barriers, 37 stayed within 0.05 eV. The rest moved by a median of 24%, and three several-fold, mostly as the defect began in another form. At the full cutoff and with opposite finite differences, 12 hops' r²SCAN prefactors moved by 0.08 of a decade (root mean square; 20%), but the harmonic approximation itself wasn't tested. Converged again in cells eight times as large, in r²SCAN at the lower cutoff, 61 barriers moved by 0.10 eV (root mean square; 12% of their mean), and most where the defect rearranges the film widely. Nine more had saddles whose filled level lay over r²SCAN's conduction edge or within 0.3 eV of it, and at least four of those ionised. Even with their electrons kept at the defect, the nine fell by 25% on average (17% in HSE06 at those structures), and two by over 75%. At the same structures, 31 r²SCAN barriers differed in VASP by 0.05 eV (root mean square; 6%). Against the RPA at the same structures, 36 barriers of defects with H were on average 12% lower in r²SCAN, and 7 to 8% in HSE06 and DD-PBE0, while HISS's scattered by 12%. For 24 of bare vacancies, the root mean square difference was 5% in HSE06 and DD-PBE0, 10% in r²SCAN and 14% in HISS. ", "lab_check": "We found no measurement of single hops in a film, or of H⁻'s, so only H⁺'s long-range diffusion was tested. For H⁺ in crystalline In₂O₃, HSE06's diffusivity at 450 °C was 6 times the measured one, within our bar of 30 times, but its activation energy was 44% (0.21 eV) too high, which misses our bar of 25%. In amorphous InGaZnO₄, HSE06's diffusivity (a geometric mean of eight cells) was off from four measured ones by a factor of 12 (from the logarithms' root mean square), within the bar of 30, being about 12 times too low at 100 °C and 19 times too high at 400. Its activation energy was 54% (0.44 eV) over the slope through those four, which misses the bar of 25%, and the other methods' were 46 to 68% over. The search was widened after the first comparison, in which HSE06 had a factor of 14 and 61%. The four are from one study, by way of a later paper's figure, of films rich in H whose ratio we took to be 1:1:1, and don't lie on one line: deuterium's slope up to 200 °C is 0.89 eV, and H's from 300 °C is 1.29. In crystalline ZnO, where we set no bar as measured slopes disagree, HSE06's diffusivity at 300 °C was about 85 times two measured ones, which traps may lower. Models of films' anneals and transistors' drift that were built on like calculations have missed their tests against measurements.", "cell": {"atoms": "In36 Ga12 Zn24 O96", "side_Å": 12.93, "film's_density_g/cm³": 6.19}, "site": "cell 4, site 73, an O that was chosen at random, apart from its cell's others, but its defect then led to a lower form of the cell, in which it needn't be a typical one", "charges": [{"charge": "+1", "start": {"hydrogen_is": "a hydroxyl", "hydrogen": [{"nearest_O_Å": 0.999, "next_O_Å": 1.64, "between_those_O_Å": 2.62, "nearest_O's_metals": "In at 2.21 Å (6 O), In at 2.21 Å (5 O), In at 2.21 Å (6 O)", "Bader_charge_e": 0.62}]}, "search": "16 relaxations at neighbouring places, 37 NEBs and 43 saddles", "hops": [{"hop": "the proton moves to another O", "saddles_on_the_way": 1, "at_the_highest": "H turns on its O", "H_moves_Å": [3.03], "film's_change": {"furthest_move": "In by 1.54 Å", "move_over_0.5_Å": "1 In", "bonds_broken": "1 In–O and 1 Ga–O", "bonds_made": "2 In–O"}, "saddle": {"its_unstable_mode_moves_most": "H", "hydrogen": [{"nearest_O_Å": 0.966, "next_O_Å": 2.59, "between_those_O_Å": 3.39, "nearest_O's_metals": "Ga at 1.85 Å (4 O), Zn at 1.90 Å (4 O)", "Bader_charge_e": 0.6}], "atoms_within_3.5_Å_of_the_moving_H_xyz": "H 0.00 0.00 0.00; O -0.11 0.22 -0.93; Ga 1.17 -0.69 -1.91; Zn -1.34 1.65 -1.15; O 1.64 0.40 1.96; O -2.03 -0.48 1.62; O 2.25 -1.53 -0.68; O -0.19 -2.68 1.14; In -0.53 -1.36 2.61; O -2.06 -1.90 -1.05; O 2.32 1.76 -0.78; O -2.93 1.37 -0.02; In 3.36 0.48 0.50; O -0.82 2.83 1.82; In -2.34 1.47 2.11", "imaginary_wavenumber_cm⁻¹": 358}, "end": {"hydrogen_is": "a hydroxyl", "hydrogen": [{"nearest_O_Å": 1.003, "next_O_Å": 1.61, "between_those_O_Å": 2.58, "nearest_O's_metals": "Ga at 1.84 Å (4 O), Zn at 1.90 Å (4 O)", "Bader_charge_e": 0.63}]}, "end_over_the_start_eV": {"r²SCAN": 0.5, "HSE06": 0.56, "DD-PBE0": 0.57, "HISS": 0.64, "HSE06, relaxed": 0.56}, "barrier_eV": {"r²SCAN": 0.79, "HSE06": 0.79, "DD-PBE0": 0.79, "HISS": 0.76, "HSE06, relaxed": 0.77}, "barrier's_range_across_methods": {"eV": 0.03, "percent_of_their_mean": 4}, "repeats": [{"method": "r²SCAN in VASP 6.6.1, with its usual PAW potentials (In_d, Ga_d, Zn, O and H), at 600 eV and at the same k-point and structures. Where a filled level lies within 0.5 eV of the conduction edge, the lower of a singlet and a triplet is taken. A charged cell's PBEsol start warns of BRMIX, as it begins from neutral atoms.", "barrier_eV": 0.83}], "zero-point_change_eV": -0.03, "rates": {"100 °C": {"prefactor_THz": 180.0, "log10_of_the_rate_per_second": {"r²SCAN": 3.6, "HSE06": 3.6, "DD-PBE0": 3.6, "HISS": 4.0, "HSE06, relaxed": 3.9}, "range_in_decades": 0.4, "H's_rate_over_D's": 1.3}, "250 °C": {"prefactor_THz": 200.0, "log10_of_the_rate_per_second": {"r²SCAN": 6.7, "HSE06": 6.7, "DD-PBE0": 6.7, "HISS": 7.0, "HSE06, relaxed": 6.9}, "range_in_decades": 0.3, "H's_rate_over_D's": 1.3}, "400 °C": {"prefactor_THz": 220.0, "log10_of_the_rate_per_second": {"r²SCAN": 8.4, "HSE06": 8.4, "DD-PBE0": 8.4, "HISS": 8.6, "HSE06, relaxed": 8.6}, "range_in_decades": 0.2, "H's_rate_over_D's": 1.3}}}, {"hop": "the proton moves to another O", "saddles_on_the_way": 2, "H_moves_Å": [3.63], "film's_change": {"furthest_move": "O by 0.54 Å", "move_over_0.5_Å": "1 O"}, "saddle": {"its_unstable_mode_moves_most": "H", "hydrogen": [{"nearest_O_Å": 1.216, "next_O_Å": 1.24, "between_those_O_Å": 2.39, "nearest_O's_metals": "In at 2.14 Å (6 O), In at 2.18 Å (6 O), In at 2.37 Å (6 O)", "Bader_charge_e": 0.6}], "atoms_within_3.5_Å_of_the_moving_H_xyz": "H 0.00 0.00 0.00; O 0.75 -0.22 0.93; O -1.02 -0.16 -0.68; In -0.54 -2.09 0.25; In 0.15 1.54 1.98; O 0.69 -1.96 -1.45; In -0.32 -0.48 -2.64; O -1.91 1.51 1.22; In -2.18 1.58 -0.92; O 1.34 1.17 -2.28; O 1.23 2.85 0.51; In 2.85 -0.45 1.48; Zn 2.38 2.02 -0.90; O -2.24 -1.94 1.70", "imaginary_wavenumber_cm⁻¹": 991}, "end": {"hydrogen_is": "a hydroxyl", "hydrogen": [{"nearest_O_Å": 0.982, "next_O_Å": 1.92, "between_those_O_Å": 2.64, "nearest_O's_metals": "In at 2.18 Å (6 O), In at 2.20 Å (6 O), In at 2.42 Å (6 O)", "Bader_charge_e": 0.6}]}, "end_over_the_start_eV": {"r²SCAN": 0.33, "HSE06": 0.28, "DD-PBE0": 0.28, "HISS": 0.23, "HSE06, relaxed": 0.27}, "barrier_eV": {"r²SCAN": 0.81, "HSE06": 0.83, "DD-PBE0": 0.84, "HISS": 0.93, "HSE06, relaxed": 0.82}, "barrier's_range_across_methods": {"eV": 0.12, "percent_of_their_mean": 15}, "zero-point_change_eV": -0.13, "other_saddles_that_slow_it": [{"over_r²SCAN's_highest_eV": {"r²SCAN": -0.03, "HSE06": -0.05, "DD-PBE0": -0.06, "HISS": -0.17}, "imaginary_wavenumber_cm⁻¹": 346, "zero-point_change_eV": -0.04, "prefactor_THz": {"100 °C": 34.0, "250 °C": 32.0, "400 °C": 32.0}}], "rates": {"100 °C": {"prefactor_THz": 590.0, "log10_of_the_rate_per_second": {"r²SCAN": 3.0, "HSE06": 2.9, "DD-PBE0": 2.8, "HISS": 2.1, "HSE06, relaxed": 2.9}, "range_in_decades": 0.9, "H's_rate_over_D's": 1.8}, "250 °C": {"prefactor_THz": 180.0, "log10_of_the_rate_per_second": {"r²SCAN": 5.9, "HSE06": 5.8, "DD-PBE0": 5.8, "HISS": 5.2, "HSE06, relaxed": 5.8}, "range_in_decades": 0.7, "H's_rate_over_D's": 1.7}, "400 °C": {"prefactor_THz": 99.0, "log10_of_the_rate_per_second": {"r²SCAN": 7.5, "HSE06": 7.4, "DD-PBE0": 7.4, "HISS": 6.9, "HSE06, relaxed": 7.5}, "range_in_decades": 0.6, "H's_rate_over_D's": 1.6}}, "notes": ["Its rates, and H's over D's (in r²SCAN), count the other saddle given too, while the barrier and the prefactor beside them are those of r²SCAN's highest alone. A height over it is from single points at both saddles, as the search left them, with spin tested only at a narrow gap. Relaxed HSE06 takes HSE06's."]}, {"hop": "the proton moves to another O", "saddles_on_the_way": 1, "H_moves_Å": [1.53], "film's_change": {"furthest_move": "O by 0.55 Å", "move_over_0.5_Å": "1 O", "bonds_broken": "1 In–O", "bonds_made": "1 In–O"}, "saddle": {"its_unstable_mode_moves_most": "H", "hydrogen": [{"nearest_O_Å": 1.236, "next_O_Å": 1.26, "between_those_O_Å": 2.45, "nearest_O's_metals": "In at 2.14 Å (4 O), In at 2.27 Å (6 O), In at 2.39 Å (6 O)", "Bader_charge_e": 0.6}], "atoms_within_3.5_Å_of_the_moving_H_xyz": "H 0.00 0.00 0.00; O -0.19 -0.57 1.08; O 0.65 0.42 -0.99; In 1.94 -0.99 0.09; O -1.74 -1.13 -1.37; O 0.40 2.47 0.91; In -1.68 -2.00 0.52; In 0.05 2.47 -1.17; In -0.60 1.24 2.39; O 0.70 -2.66 -1.08; Ga -0.45 -1.92 -2.36; O -2.01 2.10 -1.29; O -2.51 1.51 1.45; O 3.03 0.50 1.16; Zn -2.93 0.29 -1.58; In 1.89 0.49 -2.85", "imaginary_wavenumber_cm⁻¹": 1188}, "end": {"hydrogen_is": "a hydroxyl", "hydrogen": [{"nearest_O_Å": 0.987, "next_O_Å": 1.94, "between_those_O_Å": 2.81, "nearest_O's_metals": "In at 2.22 Å (5 O), In at 2.34 Å (6 O), In at 2.60 Å (6 O)", "Bader_charge_e": 0.59}]}, "end_over_the_start_eV": {"r²SCAN": 1.0, "HSE06": 0.96, "DD-PBE0": 0.97, "HISS": 0.96, "HSE06, relaxed": 0.95}, "barrier_eV": {"r²SCAN": 1.3, "HSE06": 1.31, "DD-PBE0": 1.32, "HISS": 1.38, "HSE06, relaxed": 1.3}, "barrier's_range_across_methods": {"eV": 0.08, "percent_of_their_mean": 6}, "zero-point_change_eV": -0.13, "rates": {"100 °C": {"prefactor_THz": 1400.0, "log10_of_the_rate_per_second": {"r²SCAN": -2.4, "HSE06": -2.6, "DD-PBE0": -2.7, "HISS": -3.5, "HSE06, relaxed": -2.4}, "range_in_decades": 1.1, "H's_rate_over_D's": 5.4}, "250 °C": {"prefactor_THz": 340.0, "log10_of_the_rate_per_second": {"r²SCAN": 2.0, "HSE06": 1.9, "DD-PBE0": 1.8, "HISS": 1.3, "HSE06, relaxed": 2.0}, "range_in_decades": 0.8, "H's_rate_over_D's": 3.1}, "400 °C": {"prefactor_THz": 180.0, "log10_of_the_rate_per_second": {"r²SCAN": 4.5, "HSE06": 4.4, "DD-PBE0": 4.4, "HISS": 3.9, "HSE06, relaxed": 4.5}, "range_in_decades": 0.6, "H's_rate_over_D's": 2.4}}}]}, {"charge": "−1", "start": {"hydrogen_is": "H on metal", "hydrogen": [{"nearest_O_Å": 2.29, "its_metals": "Ga at 1.77 Å (4 O), In at 1.83 Å (4 O)", "Bader_charge_e": -0.44}]}, "search": "22 relaxations at neighbouring places, 19 NEBs and 20 saddles", "ionising": "It can give electrons to the conduction band, as it becomes a hydroxyl. In r²SCAN the lowest such way found has its top 0.76 eV over the start. That is only an upper bound, and has no rate, since the band lies well over its true edge at this k-point.", "hops": [{"hop": "H moves among the metals", "saddles_on_the_way": 1, "H_moves_Å": [2.54], "film's_change": {"furthest_move": "O by 1.13 Å", "move_over_0.5_Å": "1 O", "bonds_broken": "1 In–O", "bonds_made": "1 In–O"}, "saddle": {"its_unstable_mode_moves_most": "H", "hydrogen": [{"nearest_O_Å": 2.43, "its_metals": "Ga at 1.61 Å (4 O)", "Bader_charge_e": -0.45}], "atoms_within_3.5_Å_of_the_moving_H_xyz": "H 0.00 0.00 0.00; Ga -1.38 0.44 0.70; O 0.12 0.78 2.30; O -2.25 -0.13 -0.95; O 2.39 0.39 -0.31; O 0.30 -2.41 -0.94; In 1.31 1.51 -1.78; Zn 2.03 -1.32 -1.27; In 2.02 0.91 1.66; In -0.53 -2.60 0.99; O 0.92 -0.36 -2.70; O -1.66 2.29 0.82; In -0.96 -1.29 -2.56; O -2.11 -0.54 2.16", "imaginary_wavenumber_cm⁻¹": 286}, "end": {"hydrogen_is": "H on metal", "hydrogen": [{"nearest_O_Å": 2.368, "its_metals": "In at 1.78 Å (5 O), Zn at 1.98 Å (4 O)", "Bader_charge_e": -0.43}]}, "end_over_the_start_eV": {"r²SCAN": -0.2, "HSE06": -0.1, "DD-PBE0": -0.09, "HISS": 0.03, "HSE06, relaxed": -0.09}, "barrier_eV": {"r²SCAN": 0.37, "HSE06": 0.38, "DD-PBE0": 0.37, "HISS": 0.37, "HSE06, relaxed": 0.39}, "barrier's_range_across_methods": {"eV": 0.02, "percent_of_their_mean": 5}, "repeats": [{"method": "r²SCAN in VASP 6.6.1, with its usual PAW potentials (In_d, Ga_d, Zn, O and H), at 600 eV and at the same k-point and structures. Where a filled level lies within 0.5 eV of the conduction edge, the lower of a singlet and a triplet is taken. A charged cell's PBEsol start warns of BRMIX, as it begins from neutral atoms.", "barrier_eV": 0.37}], "zero-point_change_eV": -0.03, "rates": {"100 °C": {"prefactor_THz": 18.0, "log10_of_the_rate_per_second": {"r²SCAN": 8.3, "HSE06": 8.2, "DD-PBE0": 8.2, "HISS": 8.2, "HSE06, relaxed": 8.1}, "range_in_decades": 0.3, "H's_rate_over_D's": 1.4}, "250 °C": {"prefactor_THz": 17.0, "log10_of_the_rate_per_second": {"r²SCAN": 9.7, "HSE06": 9.6, "DD-PBE0": 9.6, "HISS": 9.6, "HSE06, relaxed": 9.5}, "range_in_decades": 0.2, "H's_rate_over_D's": 1.3}, "400 °C": {"prefactor_THz": 16.0, "log10_of_the_rate_per_second": {"r²SCAN": 10.5, "HSE06": 10.4, "DD-PBE0": 10.4, "HISS": 10.4, "HSE06, relaxed": 10.3}, "range_in_decades": 0.1, "H's_rate_over_D's": 1.3}}}, {"hop": "from H on metal to a hydroxyl", "saddles_on_the_way": 3, "H_moves_Å": [3.93], "film's_change": {"furthest_move": "O by 1.41 Å", "move_over_0.5_Å": "2 O and 2 Ga", "bonds_broken": "2 In–O and 1 Ga–O", "bonds_made": "1 In–O and 2 Ga–O"}, "saddle": {"its_unstable_mode_moves_most": "H", "hydrogen": [{"nearest_O_Å": 1.496, "its_metals": "In at 1.82 Å (3 O)", "Bader_charge_e": -0.04}], "atoms_within_3.5_Å_of_the_moving_H_xyz": "H 0.00 0.00 0.00; O 0.51 -0.55 -1.30; In -0.75 -0.35 1.62; Zn 1.92 0.84 -0.81; In -1.11 0.81 -2.17; In 1.35 -2.19 -0.21; O -0.08 -2.41 1.40; O 2.91 -0.54 0.22; O 0.68 1.91 -2.18; O -2.38 2.02 -0.26; O -2.67 -0.40 -1.75; O 2.05 2.50 0.24; O -2.81 -0.75 1.50", "imaginary_wavenumber_cm⁻¹": 891}, "end": {"hydrogen_is": "a hydroxyl", "hydrogen": [{"nearest_O_Å": 0.967, "next_O_Å": 2.42, "between_those_O_Å": 2.81, "nearest_O's_metals": "In at 2.17 Å (6 O), Zn at 2.20 Å (5 O), In at 2.38 Å (6 O)", "Bader_charge_e": 0.57}], "trapped_electrons": {"of_the_highest_filled_level": "In with 3 O has 37% (and gains 0.92 e), Zn with 5 O has 4% (and gains 0.01 e)", "closest_of_those_metals": "In–Zn at 3.40 Å, against 3.58 in the perfect film"}}, "end_over_the_start_eV": {"r²SCAN": -0.36, "HSE06": -0.4, "DD-PBE0": -0.38, "HISS": -0.22, "HSE06, relaxed": -0.47}, "barrier_eV": {"r²SCAN": 0.72, "HSE06": 0.76, "DD-PBE0": 0.78, "HISS": 0.9, "HSE06, relaxed": 0.73}, "barrier's_range_across_methods": {"eV": 0.18, "percent_of_their_mean": 23}, "zero-point_change_eV": -0.05, "rates": {"100 °C": {"prefactor_THz": 85.0, "log10_of_the_rate_per_second": {"r²SCAN": 4.3, "HSE06": 3.6, "DD-PBE0": 3.4, "HISS": 1.8, "HSE06, relaxed": 4.1}, "range_in_decades": 2.4, "H's_rate_over_D's": 2.5}, "250 °C": {"prefactor_THz": 48.0, "log10_of_the_rate_per_second": {"r²SCAN": 6.8, "HSE06": 6.3, "DD-PBE0": 6.2, "HISS": 5.0, "HSE06, relaxed": 6.7}, "range_in_decades": 1.7, "H's_rate_over_D's": 1.9}, "400 °C": {"prefactor_THz": 38.0, "log10_of_the_rate_per_second": {"r²SCAN": 8.2, "HSE06": 7.9, "DD-PBE0": 7.8, "HISS": 6.9, "HSE06, relaxed": 8.1}, "range_in_decades": 1.4, "H's_rate_over_D's": 1.6}}, "notes": ["At the end, in r²SCAN and HSE06, the highest filled level lies over the conduction edge or within 0.3 eV of it, so in a larger cell the band may take its electrons."]}]}], "note_on_the_runs": "A run of rough relaxations has up to four, with the time of all and the steps of the longest.", "run_times": ["rough r²SCAN relaxations of a search, in our DFT code, 10 runs (169 atoms): 138 to 494 s each on 8 vCPUs (AMD EPYC, Intel Xeon).", "rough r²SCAN bands, with their saddles and descents, in our DFT code, 56 runs (169 atoms): 146 to 2,325 s each on 8 vCPUs (AMD EPYC, Intel Xeon).", "r²SCAN saddle search and single point, in our DFT code, 6 runs (169 atoms): 228 to 361 s each on 8 vCPUs (AMD EPYC, Intel Xeon).", "single points in HSE06, DD-PBE0, HISS, with the search for lower states, in our DFT code, 10 runs (169 atoms): 38 to 56 s each on one H200.", "HSE06 saddle search and single point, in our DFT code, 5 runs (169 atoms): 28 to 75 s each on one H200.", "r²SCAN relaxation and single point, in our DFT code, 5 runs (169 atoms): 208 to 274 s each on 8 vCPUs (AMD EPYC).", "HSE06 relaxation and single point, in our DFT code, 5 runs (169 atoms): 21 to 26 s each on one H200.", "the whole cell's rough r²SCAN force constants, by finite differences, in our DFT code, 7 runs (169 atoms): 172 to 201 s each on one H200.", "the whole cell's rough r²SCAN force constants, by finite differences, in our DFT code (169 atoms): 187 s on one H100.", "single points in r²SCAN, HSE06, DD-PBE0, HISS, with the search for lower states, in our DFT code, 2 runs (169 atoms): 51 to 65 s each on one H100."]}